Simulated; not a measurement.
{"formula": "LiAg2YBr6", "space_group": "R-3", "property": "effective masses", "method": {"name": "r²SCAN+rVV10 without spin–orbit coupling or phonons, as the bare bands' conductivity masses, averaged over each edge's carriers at 300 K", "program": "The DFT code and BoltzTraP2 26.3.1", "known_error": "We have no test on bands as narrow as its holes', whose masses depend strongly on the functional, and whose real carriers often hop as small polarons, while in our tests the electrons' masses of 12 semiconductors were 8% off HSE06's."}, "notes": ["A carrier's mass is the harmonic mean over directions.", "The distance to the next band is the least at one k-point, among the states within 0.1 eV of the edge.", "Coordinates of k are in the reciprocal axes of the conventional cell.", "The remaining notes are on the crystal's structure and ground state.", "r²SCAN+rVV10 puts Cu's and Ag's filled d levels too high, so such a compound's gap is typically 1 to 2 eV too narrow, and can close."], "structure": {"cell": {"a": 6.979, "c": 19.109}, "sites": [["Li", "3a", 0, 0, 0], ["Ag", "6c", 0, 0, 0.1828], ["Y", "3b", 0, 0, 0.5], ["Br", "18f", 0.002, 0.3532, 0.7478]], "relaxed_in": "r²SCAN+rVV10", "starting_structure": "a calculated one from the Alexandria database"}, "values": {"electron_mass_mₑ": 0.42, "electron_masses_by_direction_mₑ": {"in the ab plane": 0.35, "along c": 0.75}, "electron_density_of_states_mass_mₑ": 0.42, "effective_density_of_conduction_states_at_300_K_per_cm3": 6.8e+18, "conduction_bottom_at": "Γ", "distance_to_the_next_conduction_band_eV": 0.54, "hole_mass_mₑ": 4.4, "hole_masses_by_direction_mₑ": {"in the ab plane": 3.5, "along c": 8.7}, "hole_density_of_states_mass_mₑ": 14, "effective_density_of_valence_states_at_300_K_per_cm3": 1.3e+21, "valence_top_at": "near k = (0.15, −0.04, 0.52)", "distance_to_the_next_valence_band_eV": 0.0}, "ground_state": {"method": "r²SCAN+rVV10", "program": "dft", "energy_above_hull_meV_per_atom": 18, "magnetic_order": "none"}, "notes_on_the_results": {"notes": ["The remaining notes are on the crystal's structure and ground state.", "The crystal's relaxation began in space group R3 with 10 atoms in the primitive cell, and ended within 0.03 Å of the higher symmetry of space group R-3."]}, "run_times": {"this_property": ["r²SCAN+rVV10 single point with band energies, 2 runs (10 atoms, 50 k-points): 12 s (bands at 1 k-point) and 18 s (bands at 40 k-points) on 4 vCPUs (Intel Xeon).", "r²SCAN+rVV10 single point with band energies, 5 runs (10 atoms, 50 k-points): from 7 s (bands at 46 k-points) to 34 s (bands at 320 k-points) on 16 vCPUs (Intel Xeon), summing to 2.1 min.", "BoltzTraP2, band interpolation and Boltzmann transport (10 atoms, 6 bands, 609 irreducible k-points): 24 s on 4 vCPUs (Intel Xeon).", "Together these used 38 vCPU-minutes."]}}